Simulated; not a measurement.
{"formula": "K3SmF6", "space_group": "P2_1/c", "property": "band gap", "method": {"name": "HSE06, without phonons or spin–orbit coupling", "program": "our DFT code"}, "notes": ["Real 4f levels can lie within the gap, and absorb light below it.", "Coordinates of k are in the reciprocal axes of the conventional cell.", "The remaining notes are on the crystal's structure and ground state.", "Sm is calculated as trivalent, with its 4f electrons held in the core, so their moment and levels are left out. Its PAW file is pslibrary's, regenerated with an added f projector that was set by agreement with VASP.", "Sm's empty 4f level may really lie below the conduction band, and narrow the gap."], "values": {"band_gap_eV": 8.62, "gap_type": "indirect", "valence_top_at": "zone-boundary point k = (0.5, 0, 0)", "conduction_bottom_at": "Γ", "least_direct_gap_eV": 8.67, "least_direct_gap_at": "Γ"}, "structure": {"cell": {"a": 6.359, "b": 6.632, "c": 10.884, "beta": 123.87}, "sites": [["K", "2a", 0, 0, 0], ["K", "4e", 0.2192, 0.0563, 0.7409], ["Sm", "2d", 0.5, 0, 0.5], ["F", "4e", 0.1623, 0.1802, 0.4472], ["F", "4e", 0.2435, 0.729, 0.4183], ["F", "4e", 0.3997, 0.0698, 0.2715]], "relaxed_in": "r²SCAN", "starting_structure": "a calculated one from the Alexandria database"}, "ground_state": {"method": "r²SCAN", "program": "our DFT code", "energy_above_hull_meV_per_atom": 50, "band_gap_eV": 7.29, "magnetic_order_without_4f_moments": "none"}, "notes_on_the_results": {"on_the_method": {"known_error": "In our tests on 19 halides to which it gave over 6 eV, HSE06 was 2 eV narrower than the measured gap on average."}}, "run_times": {"this_property": ["Our DFT code, HSE06 single point with band energies (20 atoms, 18 k-points, bands at 7 k-points): 87 s on 16 vCPUs (AMD EPYC)."]}}